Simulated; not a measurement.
{"formula": "KCeRhS3", "space_group": "P2_1/m", "property": "magnetic ground state among collinear orders", "method": {"name": "r²SCAN+rVV10", "program": "dft", "known_error": "On compounds of Ce, Yb and the actinides in our tests, it told rightly whether a magnet has a net moment or is an antiferromagnet in 29 of 41, and gave moments to 30 of 43 that have no magnetic order. Its competing phases and elements may have used any of our builds. Put on one zero, their energies agreed within 0.13 meV per atom in nine of ten, but about one magnetic run in fifty ended in another state."}, "notes": ["The moments are spins alone, and a site's is that within a sphere whose radius is about 0.4 of its atom's shortest bond.", "A label such as S1 counts that element's sites, in the structure's order.", "r²SCAN leaves the 4f electron of trivalent Ce at the Fermi level, which can make an insulator a metal. A partly filled 4f shell has several states in r²SCAN, and a calculation can end in one that is up to 0.1 eV per atom above the lowest.", "The moment on Ce is the spin alone, without the orbital moment, which opposes the spin and is usually larger."], "caution": "Some of these results are doubtful; see the notes after them.", "structure": {"cell": {"a": 8.633, "b": 4.017, "c": 9.03, "beta": 104.96}, "sites": [["K", "2e", 0.1897, 0.25, 0.2291], ["Ce", "2e", 0.6759, 0.25, 0.1632], ["Rh", "2e", 0.0856, 0.25, 0.5848], ["S", "2e", 0.1181, 0.25, 0.8574], ["S", "2e", 0.5515, 0.25, 0.8436], ["S", "2e", 0.8072, 0.25, 0.4759]], "relaxed_in": "r²SCAN+rVV10", "starting_structure": "a calculated one from the Alexandria database"}, "values": {"magnetic_order": "antiferromagnetic", "kind_of_order_is_decided_in_this_method": true, "net_moment_μB_per_formula_unit": 0.0, "site_moments_μB": {"Ce": [0.35, -0.35], "Rh": [0.13, -0.13], "S1": [0.04, -0.04]}, "list_of_orders": [{"order": "spins opposed in all of the Rh–Rh pairs at 2.72 Å, all of the Ce–Ce pairs at 4.17 Å, none at 7.22 Å and all at 7.38 Å", "energy_meV_per_magnetic_atom": -9.6}, {"order": "the ground state's order (spins opposed in none of the Ce–Ce pairs at 4.17 Å, none at 7.22 Å and all at 7.38 Å)", "energy_meV_per_magnetic_atom": -8.6}, {"order": "spins opposed in half of the Rh–Rh pairs at 2.72 Å, half of the Ce–Ce pairs at 4.17 Å, half at 7.22 Å and half at 7.38 Å (0.2 μB on Ce)", "energy_meV_per_magnetic_atom": -5.2}, {"order": "parallel spins (0.1 μB on Ce and no moment on Rh)", "energy_meV_per_magnetic_atom": 0}]}, "ground_state": {"method": "r²SCAN+rVV10", "program": "dft", "energy_above_hull_meV_per_atom": 160}, "notes_on_the_results": {"notes": ["By their coarse meshes of k-points, the list's energies can be several meV off.", "Spins are parallel out to 7.25 Å, and opposed in all of the Ce–Ce pairs at 7.40 Å and in all at 7.73 Å. The spins form (001) layers 2.9 to 5.9 Å apart, two up and two down. Only some starts reach its moments, and DFT often gives such a metal moments that the real one lacks, so this one's may not be real.", "This is the lowest state found from ten collinear starts. The list's distances and energies, per Ce, are from rougher runs with fewer k-points, on the structure relaxed from parallel spins. With the two compared states relaxed and with the full k-points, this state lies 10.7 meV per Ce below parallel spins. The order that is lowest in the list has no final run to set against this one, so the pattern of the opposed spins is in doubt. The list leaves out further states, from −4.5 up."]}}